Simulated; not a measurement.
{"formula": "MnCO3", "space_group": "R-3c", "property": "a first look at the mean thermal expansion and, from orthorhombic up, each axis's", "method": {"name": "quasi-harmonic phonons in a learned potential, starting from the crystal as relaxed in r²SCAN+U (U = 1.7 eV on Mn)", "program": "the learned potential PET-OMat", "settings": {"potential": "PET-OMat"}, "run_in": "PET-OMat", "by_quantity": ["bulk modulus: PET-OMat, Reuss's bound at 300 K, on a structure that the potential relaxed and DFT didn't", "Grüneisen parameter: PET-OMat, quasi-harmonic to first order, on a structure that the potential relaxed and DFT didn't, at 300 K", "heat capacity: PET-OMat, quasi-harmonic to first order, at constant pressure, on a structure that the potential relaxed and DFT didn't, at 300 K", "linear thermal expansion: PET-OMat, quasi-harmonic to first order, on a structure that the potential relaxed and DFT didn't, at 300 K; a mean over directions"], "in_general": "The potential, not DFT, relaxes the crystal, whose phonons are calculated with it pulled and pushed. Grüneisen's relation gives the expansion, at the volume of 0 K. A potential's phonons can change erratically with strain. Which axis expands most is often wrong. The potential gives the forces and stresses. Our own scripts relax the crystal and take its compliance and force constants by finite differences, phonopy interpolates those, and the scripts sum over the modes.", "caveats": ["The phonons are on a dense mesh, with the crystal pulled and pushed a little. The axes are those of its cell in R-3c, with a = 4.83 and c = 15.97 Å. The values along them are very unsure: the length of our pulls alone can part two equivalent directions by 10 × 10⁻⁶/K, as it did when hcp Zr was treated as orthorhombic. It leaves out electrons, spins, defects, melting and other changes of phase, and any anharmonicity beyond the modes' shift with strain.", "This first-order formula was chosen here over the full quasi-harmonic one because it matched measured expansions better, and this crystal may have been among those compared."]}, "values": {"mean_linear_thermal_expansion_at_300_K_by_a_learned_potential_in_10⁻⁶/K": 12.8, "mean_linear_thermal_expansion_from_300_to_1000_K_by_a_learned_potential_in_10⁻⁶/K": null, "mean_Grüneisen_parameter_at_300_K_by_a_learned_potential": 1.39, "thermal_pressure_coefficient_at_300_K_by_a_learned_potential_in_MPa/K": 3.44, "Reuss_bulk_modulus_at_300_K_by_a_learned_potential_in_GPa": "85.4 (and 96.0 at 0 K without vibrations)", "heat_capacity_at_constant_pressure_at_300_K_by_a_learned_potential_in_J/(K·mol_of_atoms)": 16.4, "thermal_expansion_along_a_at_300_K_by_a_learned_potential_in_10⁻⁶/K": 3.2, "thermal_expansion_along_b_at_300_K_by_a_learned_potential_in_10⁻⁶/K": 3.2, "thermal_expansion_along_c_at_300_K_by_a_learned_potential_in_10⁻⁶/K": 31.8}, "structure": {"cell": {"a": 4.788, "c": 15.629}, "sites": [["Mn", "6b", 0, 0, 0], ["C", "6a", 0, 0, 0.25], ["O", "18e", 0.2686, 0, 0.25]], "relaxed_in": "r²SCAN+U (U = 1.7 eV on Mn)", "starting_structure": "a measured one from the Crystallography Open Database"}, "notes_on_the_results": {"notes": ["Thermal expansion, quasi-harmonic to first order, in the learned potential PET-OMat, which learned PBE. The potential itself relaxed the crystal, to 10.77 Å³ per atom, and every value here is for that structure, which DFT didn't relax. The phonons are on a dense mesh, with the crystal pulled and pushed a little. The axes are those of its cell in R-3c, with a = 4.83 and c = 15.97 Å. The values along them are very unsure: the length of our pulls alone can part two equivalent directions by 10 × 10⁻⁶/K, as it did when hcp Zr was treated as orthorhombic. It leaves out electrons, spins, defects, melting and other changes of phase, and any anharmonicity beyond the modes' shift with strain. PET-OMat learned the oxides and fluorides of Mn with a Hubbard U. PET-OMat takes no spins as input, and learned mostly from parallel ones.", "At 300 K the mean linear coefficient is 12.8 × 10⁻⁶/K: 3.2 across c and 31.8 along c. The mean coefficient is 6.4 at 100 K, 11.1 at 200 K, 13.5 at 400 K and 14.0 at 500 K. By 700 K its length along an axis has changed by over 1.7%, beyond which this first-order theory isn't trusted. At face value, and if the crystal stays solid, it gives an average of 14.2 from 300 to 1000 K, which isn't counted as a result. The modes and the stiffness are kept as at 0 K, so a real crystal's coefficient usually rises further when hot.", "At 300 K the coefficient is the mean Grüneisen parameter, 1.39, times the heat capacity, 2.47 J/(K cm³), over three times the bulk modulus, 89.8 GPa by Reuss's bound, all at the volume that zero-point motion gives at 0 K. The first two multiply to the thermal pressure coefficient, by which the pressure rises at fixed volume: 3.44 MPa/K.", "The lowest third of the modes, at 155 cm⁻¹ on average and with 47% of their kinetic energy on O, have a Grüneisen parameter of 1.20, and add 5.4 × 10⁻⁶/K to the mean coefficient. For the middle third (350 cm⁻¹, 79% on O) those are 1.93 and 7.2, and for the highest (1074 cm⁻¹, 54% on O) 0.21 and 0.2.", "If the cell were held, the thermal pressure would grow by 2.62 across c and 4.12 along c, in MPa/K. The compliances that turn that into strain, at the volume of 0 K, are S₁₁ + S₁₂ = 4.82, S₁₃ = −2.27 and S₃₃ = 10.6 per TPa.", "Zero-point motion changes the static crystal's volume by +0.98%, and warming to 300 K by a further +0.71%. That takes the bulk modulus from the static crystal's 96.0 GPa to 85.4. The heat capacity at 300 K is 16.2 J/(K·mol of atoms) at constant volume, and 16.4 at constant pressure."]}, "run_times": {"this_calculation": ["The learned potential PET-OMat, relaxation (10 atoms): 17 s on 4 vCPUs (Intel Xeon).", "The learned potential PET-OMat, relaxation, and quasi-harmonic phonons in supercells (10-atom unit cell): 53 s on 4 vCPUs (Intel Xeon).", "Together these used 4.7 vCPU-minutes."]}}